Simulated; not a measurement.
{"formula": "KZrSe2F", "space_group": "P2_1/m", "property": "refractive index and optical absorption", "method": {"name": "r²SCAN+rVV10 by independent particles, moved to HSE06's gap, without excitons, local fields, phonons or spin–orbit coupling", "program": "dft", "known_error": "In our tests on 54 crystals with direct gaps over 1.2 eV, it missed the refractive index measured below the gap by 3% on average, while Abbe numbers were about a quarter too high, and absorption near the edge was often only half the measured."}, "notes": ["The onsets share the error of HSE06's gap. In our tests on 150 semiconductors to which it gave 1 to 4 eV, HSE06 missed the measured gap by 0.3 eV on average, and was up to about 1 eV too narrow in ionic ones.", "The remaining notes are on the crystal's structure and ground state.", "The gap in r²SCAN+rVV10 is typically 20 to 30% too narrow, by our tests."], "caution": "Some of these results are doubtful; see the notes after them.", "structure": {"cell": {"a": 7.554, "b": 3.876, "c": 8.904, "beta": 108.17}, "sites": [["K", "2e", 0.1876, 0.25, 0.298], ["Zr", "2e", 0.3241, 0.25, 0.8173], ["Se", "2e", 0.6539, 0.25, 0.3766], ["Se", "2e", 0.6998, 0.25, 0.9696], ["F", "2e", 0.0462, 0.25, 0.7488]], "relaxed_in": "r²SCAN+rVV10", "starting_structure": "a calculated one from the Alexandria database"}, "values": {"refractive_index_at_long_wavelengths": 2.39, "electronic_permittivity": 5.72, "refractive_index_at_589_nm": 2.89, "refractive_index_at_589_nm_by_polarisation": {"nearly perpendicular to the bc plane": 2.19, "at 3° from c": 2.65, "along b": 3.65}, "birefringence_at_long_wavelengths": 0.636, "birefringence_at_589_nm": 1.457, "abbe_number": null, "onset_of_direct_absorption_at_1_per_μm_eV": 2.19, "onset_above_band_gap_eV": 0.25, "onset_of_direct_absorption_at_10_per_μm_eV": 2.27, "direct_absorption_at_589_nm_per_μm": 0.082, "efficiency_of_an_ideal_solar_cell_0.5_μm_thick_by_direct_absorption_percent": 16.9}, "ground_state": {"method": "r²SCAN+rVV10", "program": "dft", "energy_above_hull_meV_per_atom": 0, "magnetic_order": "none"}, "notes_on_the_results": {"notes": ["Every transition is moved up by 0.43 eV, which makes the least direct gap 1.95 eV, as in HSE06. That is also its band gap, to within 0.02 eV.", "The transition across r²SCAN+rVV10's least direct gap, at Γ, is forbidden or nearly so: its Kane energy 2|p|²/m is under 0.01 eV. The first transition at that point whose mean Kane energy is 1 eV or more lies 0.25 eV higher.", "Some polarisation reaches 1 per μm at 2.17 eV, and at 3.15 eV all of them do, a spread of 0.97 eV. The first polarisation lies along b and the last nearly perpendicular to the bc plane, 90° apart.", "Up to 9 eV, the mean ε₂, smoothed by 0.1 eV, has 6 peaks, of which the lowest in energy and the most prominent are 4.6 at 2.7 eV, 5.9 at 4.3 eV, 6.5 at 5.4 eV and 5.0 at 8.4 eV.", "Light of 589 nm lies above the direct gap, so the index there is the real part of a complex one, which we haven't tested and which can change fast with the wavelength. The mean index rises by 0.0962 from 656 to 486 nm, for an Abbe number of 19.8, which doesn't count, since the crystal absorbs at or near those wavelengths.", "Sunlight (AM1.5G) offers 16.1 mA/cm² above the band gap of 1.94 eV, of which a film 500 nm thick on a mirror, with no reflection at its front, absorbs 11.2. With only the radiative loss of a perfect absorber with that gap, a film's efficiency would be 16.9%.", "Spin–orbit coupling, which is left out, narrows the band gap by 0.06 eV, and may move the onsets by as much."]}, "run_times": {"this_property": ["HSE06 single point with band energies (10 atoms, 70 k-points, bands at 3 k-points): 23 s on 16 vCPUs (AMD EPYC).", "r²SCAN+rVV10 single point with independent-particle optics (10 atoms, 72 k-points, 36-point k-mesh for the optics, 116 bands, k·p interpolation between the k-points): 65 s on 4 vCPUs (AMD EPYC).", "r²SCAN+rVV10 single point with independent-particle optics (10 atoms, 72 k-points, 1 k-point for the optics, 28 empty bands): 26 s on 4 vCPUs (AMD EPYC).", "Together these used 12 vCPU-minutes."]}}